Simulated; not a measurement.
{"formula": "Tl4OBr2", "space_group": "P2_1/m", "property": "orbital make-up of the electronic states", "method": {"name": "r²SCAN+rVV10, with Löwdin's projections of the states", "program": "our DFT code", "known_error": "In our tests on 61 crystals, our DFT code and VASP agreed within 0.05 eV on a centre and 1 point on a share nine times in ten, but another choice of orbitals often changes a share by 10 to 60% of itself, and typically moves a centre by 0.1 eV, or by 0.3 for an early metal's d and 0.7 for a metal's p."}, "notes": ["Our DFT code projects the states on free atoms' orbitals, made orthogonal by Löwdin's method, and our own script averages over energy, so counts and shares are approximate.", "A shell's centre is the mean energy of the middle 80% of its filled states, over all its element's atoms, and its marks are the means around their 10% and 90% points. Its count includes its share of the bonds, so a formally empty shell has one too.", "What a shell has below the lowest energy that is counted, as in the 2s bands of N, O and F, is left out, so its count can be short.", "Energies are from the valence-band top, and states are counted down to −12 eV, or −17 for Tl 6s. A shell may have gaps between its marks, so its centre is a mean and needn't be a level. Weight in a distant band can pull a mark far out, and the centre too.", "The shares of the highest filled and the lowest empty state are means over any states that are degenerate with them. Those within 0.3 eV can differ, since a flatter band nearby can outweigh that state.", "The rest of the states lies in shells that aren't named, such as most elements' outer s, or in no orbital, as between the atoms.", "These states are calculated without spin–orbit coupling, which would split Br 4p and Tl 6p.", "The remaining notes are on the crystal's structure and ground state.", "The gap in r²SCAN+rVV10 is typically 20 to 30% too narrow, by our tests.", "With spin–orbit coupling a gap in r²SCAN+rVV10 is usually too narrow, so it needn't be nearer the real one than the gap without."], "caution": "The crystal's structure or ground state is in some doubt; see the notes after the results.", "structure": {"cell": {"a": 6.526, "b": 6.851, "c": 10.238, "beta": 115.25}, "sites": [["Tl", "2e", 0.1673, 0.25, 0.4574], ["Tl", "2e", 0.1475, 0.25, 0.8433], ["Tl", "4f", 0.3759, 0.0017, 0.2082], ["O", "2e", 0.3543, 0.25, 0.7121], ["Br", "2e", 0.6996, 0.25, 0.0941], ["Br", "2e", 0.7121, 0.25, 0.5121]], "relaxed_in": "r²SCAN+rVV10", "starting_structure": "a calculated one from the Alexandria database"}, "values": {"filled_shells": {"Tl 6s": {"electrons_per_atom": 1.7, "centre_eV": -3.66, "lower_mark_eV": -5.6, "upper_mark_eV": -0.4}, "Tl 6p": {"electrons_per_atom": 0.8, "centre_eV": -2.45, "lower_mark_eV": -5.3, "upper_mark_eV": -0.4}, "O 2p": {"electrons_per_atom": 4.9, "centre_eV": -1.77, "lower_mark_eV": -5.2, "upper_mark_eV": -0.2}, "Br 4p": {"electrons_per_atom": 5.3, "centre_eV": -1.91, "lower_mark_eV": -3.7, "upper_mark_eV": -0.8}}, "shares_within_0.3_eV_of_the_valence_band_top_percent": {"O 2p": 41, "Tl 6s": 33, "Br 4p": 13, "Tl 6p": 11, "the rest": 2}, "shares_within_0.3_eV_of_the_conduction_band_bottom_percent": {"Tl 6p": 77, "O 2p": 4, "Tl 6s": 4, "Br 4p": 4, "the rest": 11}, "shares_of_the_highest_filled_state_percent": {"O 2p": 45, "Tl 6s": 37, "Tl 6p": 9, "Br 4p": 7, "the rest": 2}, "shares_of_the_lowest_empty_state_percent": {"Tl 6p": 78, "O 2p": 4, "Tl 6s": 3, "Br 4p": 3, "the rest": 12}}, "ground_state": {"method": "r²SCAN+rVV10", "program": "our DFT code", "energy_above_hull_meV_per_atom": 13, "magnetic_order": "none"}, "notes_on_the_results": {"notes": ["The remaining notes are on the crystal's structure and ground state.", "The crystal's relaxation moved far from the starting structure."]}, "run_times": {"this_property": ["Our DFT code, r²SCAN+rVV10 single point with density of states (14 atoms, 48 k-points, 432-point k-mesh for the density of states): 69 s on 16 vCPUs (Intel Xeon)."]}}